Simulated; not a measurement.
{"formula": "Na2LiTlCl4", "space_group": "Cmcm", "property": "effective masses", "method": {"name": "r²SCAN+rVV10 without spin–orbit coupling or phonons, as the bare bands' conductivity masses, averaged over each edge's carriers at 300 K", "program": "The DFT code and BoltzTraP2 26.3.1"}, "notes": ["A carrier's mass is the harmonic mean over directions.", "The distance to the next band is the least at one k-point, among the states within 0.1 eV of the edge.", "Spin–orbit coupling on its heavy atoms can change the masses markedly.", "Coordinates of k are in the reciprocal axes of the conventional cell.", "The remaining notes are on the crystal's structure and ground state.", "Without spin–orbit coupling, the gap in r²SCAN+rVV10 of a halide of Tl or Pb is typically about 10% too narrow.", "With spin–orbit coupling a gap in r²SCAN+rVV10 is usually too narrow, so it needn't be nearer the real one than the gap without."], "caution": "Some of these results are doubtful; see the notes after them.", "structure": {"cell": {"a": 4.008, "b": 13.733, "c": 13.674}, "sites": [["Na", "8f", 0, 0.3719, 0.048], ["Li", "4c", 0, 0.8411, 0.25], ["Tl", "4c", 0, 0.1141, 0.25], ["Cl", "4a", 0, 0, 0], ["Cl", "4c", 0, 0.429, 0.25], ["Cl", "8f", 0, 0.2594, 0.616]], "relaxed_in": "r²SCAN+rVV10", "starting_structure": "a calculated one from the Alexandria database"}, "values": {"electron_mass_mₑ": 1.2, "electron_masses_by_direction_mₑ": {"along a": 0.54, "along c": 2.1, "along b": 9.3}, "electron_density_of_states_mass_mₑ": 2.5, "effective_density_of_conduction_states_at_300_K_per_cm3": 9.7e+19, "conduction_bottom_at": "zone-boundary point k = (0.5, 0.5, 0)", "distance_to_the_next_conduction_band_eV": 0.04, "hole_mass_mₑ": 3.9, "hole_masses_by_direction_mₑ": {"along a": 2.9, "along c": 4.6, "along b": 4.7}, "hole_density_of_states_mass_mₑ": 6.6, "effective_density_of_valence_states_at_300_K_per_cm3": 4.2e+20, "valence_top_at": "zone-boundary point k = (0, 1, 0)", "distance_to_the_next_valence_band_eV": 0.0}, "ground_state": {"method": "r²SCAN+rVV10", "program": "dft", "energy_above_hull_meV_per_atom": 27, "magnetic_order": "none"}, "notes_on_the_results": {"on_the_method": {"known_error": "We have no test on bands as narrow as its holes', whose masses depend strongly on the functional, and whose real carriers often hop as small polarons."}}, "run_times": {"this_property": ["r²SCAN+rVV10 single point with band energies, 6 runs (16 atoms, 24 k-points): from 9 s (bands at 40 k-points) to 25 s (bands at 320 k-points) on 16 vCPUs (Intel Xeon), summing to 1.9 min.", "BoltzTraP2, band interpolation and Boltzmann transport (16 atoms, 4 bands, 671 irreducible k-points): 27 s on 4 vCPUs (AMD EPYC).", "Together these used 33 vCPU-minutes."]}}